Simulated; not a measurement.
{"formula": "RbBr", "space_group": "Fm-3m", "property": "relaxed structure and ground state", "method": {"name": "rVV10", "program": "VASP 6.6.1", "in_general": "The crystal is relaxed with density functional theory in VASP, a plane-wave PAW code, using rVV10, a nonlocal van der Waals functional, with spin. DFT starts from a learned potential's guess (PET-MAD or PET-OMat) where that lies near the starting structure, and from the starting structure too where the guess goes far. A few collinear magnetic orders are tried wherever a moment survives, and the relaxation keeps the starting symmetry unless such an order lowers it. All this is at 0 K, for perfectly ordered crystals, without zero-point energy, spin–orbit coupling or a Hubbard U. VASP gives the energies, forces and stresses, and our own optimiser moves the atoms and the cell, with the stress corrected for the finite cutoff."}, "values": {"volume_Å3_per_atom": 40.37, "density_g_per_cm3": 3.4, "formation_energy_eV_per_atom": -1.791, "band_gap_eV": 3.88, "least_direct_gap_eV": 3.88, "magnetic_order": "none"}, "structure": {"cell": {"a": 6.861}, "sites": [["Rb", "4a", 0, 0, 0], ["Br", "4b", 0.5, 0.5, 0.5]], "relaxed_in": "rVV10", "starting_structure": "a measured one from the Crystallography Open Database", "before_relaxation": {"space_group": "Fm-3m", "cell": {"a": 6.877}, "sites": [["Rb", "4a", 0, 0, 0], ["Br", "4b", 0.5, 0.5, 0.5]]}}, "measured": ["Measured at an unlisted temperature: a = 6.877 Å (source paper unknown; COD 9009737). That cell is probably in the old kX units, and so may be 0.2% too short. The relaxed volume is 0.7% smaller.", "That cell is probably in kX units, and so 0.2% too short, which makes its volume 0.6% too small."], "notes_on_the_results": {"notes": ["Relaxed RbBr: space group Fm-3m, 2 atoms in the primitive cell, 40.37 Å³ per atom, 3.40 g/cm³", "Neighbours: Rb has 6 Br at 3.43 Å [RbBr₆ octahedron]. Br has 6 Rb at 3.43 Å.", "Formation energy: −1.791 eV per atom, from bcc Rb (space group Im-3m) and solid Br₂ (space group Cmce).", "Magnetism: no moments survive from a start with parallel spins.", "Band gap (rVV10): 3.88 eV, direct, at Γ."]}, "run_times": {"this_calculation": ["VASP, rVV10 single point (2 atoms, 4×4×4 k-mesh, spin-polarised, light settings): 16 s on 16 vCPUs (Intel Xeon).", "The learned potential PET-OMat, finite-difference Hessian to precondition DFT's relaxation, 2 runs (2 atoms): 8 to 10 s each on 4 vCPUs.", "VASP, rVV10 relaxation, 2 runs (2 atoms): 43 s (6×6×6 k-mesh, 3 steps) and 46 s (4×4×4 k-mesh, 4 steps) on 16 vCPUs.", "VASP, rVV10 single point with band energies (2 atoms, 5×5×5 k-mesh, bands at 49 k-points): 17 s on 16 vCPUs (AMD EPYC).", "Together these used 34 vCPU-minutes."]}}